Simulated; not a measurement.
{"formula": "Cs4CaPu3O12", "space_group": "R-3", "property": "magnetic ground state among collinear orders", "method": {"name": "r²SCAN+U (U = 1 eV on Pu)", "program": "dft", "known_error": "Our tests don't give its error for the magnetic order of a compound of Np or Pu, and it can choose the wrong order, or give one to a crystal that really has none."}, "notes": ["The moments are spins alone, and a site's is that within a sphere whose radius is about 0.4 of its atom's shortest bond.", "A label such as O1 counts that element's sites, in the structure's order.", "The values with spin–orbit coupling rest on a further run, with no atom moved and the spins started along c. All the others leave it out. A small change in an actinide's spin doesn't show that the coupling matters little.", "The crystal's structure is within 0.1 Å of space group Im-3.", "The moments on plutonium are the spins alone, without the orbital moment, which opposes the spin and is usually as large or larger. The real moments on plutonium, and their order, may be quite different, or they may vanish."], "caution": "Some of these results are doubtful; see the notes after them.", "structure": {"cell": {"a": 12.483, "c": 7.622}, "sites": [["Cs", "3a", 0, 0, 0], ["Cs", "9e", 0.5, 0, 0], ["Ca", "3b", 0, 0, 0.5], ["Pu", "9d", 0.5, 0, 0.5], ["O", "18f", 0.0138, 0.2567, 0.9856], ["O", "18f", 0.092, 0.1862, 0.6879]], "relaxed_in": "r²SCAN+U (U = 1 eV on Pu)", "starting_structure": "a calculated one from the Alexandria database"}, "values": {"magnetic_order": "ferromagnetic", "kind_of_order_is_decided_in_this_method": false, "net_moment_μB_per_formula_unit": 6.0, "magnetisation_T": 0.2, "site_moments_μB": {"Pu": 1.97, "O1": -0.1, "O2": -0.11}, "with_spin_orbit": {"sizes_of_spin_moments_μB": {"Pu": 1.79}, "net_spin_moment_μB_per_formula_unit": 5.6}, "without_it_on_the_same_k_points": {"sizes_of_spin_moments_μB": {"Pu": 1.97}, "net_spin_moment_μB_per_formula_unit": 6.0}, "list_of_orders": [{"order": "parallel spins", "energy_meV_per_magnetic_atom": 0}, {"order": "spins opposed in 1/3 of the Pu–Pu pairs at 4.41 Å and half at 6.24 Å", "energy_meV_per_magnetic_atom": 0.2}, {"order": "spins opposed in 2/3 of the Pu–Pu pairs at 4.41 Å and half at 6.24 Å", "energy_meV_per_magnetic_atom": 0.6}, {"order": "spins opposed in 1/3 of the Pu–Pu pairs at 4.41 Å and 2/3 at 6.24 Å", "energy_meV_per_magnetic_atom": 0.8}, {"order": "spins opposed in all of the Pu–Pu pairs at 4.41 Å and none at 6.24 Å", "energy_meV_per_magnetic_atom": 1.3}]}, "ground_state": {"method": "r²SCAN+U", "program": "dft", "energy_above_hull_meV_per_atom": 47}, "notes_on_the_results": {"notes": ["By their coarse meshes of k-points, the list's energies can be several meV off.", "The crystal's relaxation began in space group Im-3m with 20 atoms in the primitive cell, and didn't keep that symmetry.", "The magnetic order is undecided, since the lowest states are too close to rank with confidence. One of them has opposed spins and no net moment, and the values are for another. The pairs that O bridges at over 140° are Pu–O–Pu at 4.41 Å (180°).", "This is the lowest state found from seven collinear starts. The list's distances and energies, per Pu, are from rougher runs with fewer k-points, on the structure relaxed from parallel spins. With the two compared states relaxed and with the full k-points, the best other state lies 0.1 meV per Pu higher. The gap depends on the order: in r²SCAN+U and on the same k-points, another state, with opposed spins and no net moment, has a gap that is 0.08 eV wider. In the rougher runs, an opposed order at +1.3 meV per Pu has a gap in r²SCAN+U that is 0.27 eV wider than parallel spins'. The list leaves out further states, from +1.4 up.", "The electrons with a U may settle in several states, and this is the lowest that a search found in this cell. The orbitals with a U have less symmetry than the starting structure, and the atoms were free to follow. An order of f orbitals can distort a crystal far more here than it really does."]}}